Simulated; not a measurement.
{"formula": "La3TaO7", "space_group": "Cmcm", "property": "Seebeck coefficient against doping and temperature", "of": {"carriers": "holes"}, "method": {"name": "Boltzmann equation at a constant relaxation time, on HSE06's bands with spin–orbit coupling, as our own script fitted them to its levels and r²SCAN's", "program": "The DFT code and BoltzTraP2 26.3.1", "known_error": "In our only tests with gaps over 1 eV in r²SCAN, on three oxides and TiCoSb, whose gaps reach 2.2 eV, it fell short of all 14 measured coefficients, typically by a third."}, "notes": ["BoltzTraP2 interpolated the bands from 289 k-points that symmetry leaves distinct, and misses further points near the edges by about 1 meV.", "Each mass is that of one parabolic band with as many holes and the same conductivity or Seebeck coefficient.", "The values without an axis are for grains of all orientations side by side.", "While one sign of carrier conducts, the coefficient depends on how the relaxation time changes with energy, and not on its length. The second set of values has scattering in proportion to the density of states, which in doped crystals missed measurements by more, nearly always falling short, and sometimes had the wrong sign.", "The highest power factor is sought among the dopings of 10¹⁷ to 10²¹ per cm³ that give the coefficient the carriers' own sign, and leave the Fermi level within 0.5 eV of the gap.", "Doping only moves the Fermi level in the static crystal's bands, which is crude at 10²¹ per cm³. Phonon drag and polarons are left out, and whether the crystal can be so doped or so heated isn't calculated.", "The remaining notes are on the crystal's structure and ground state.", "In a wide-gap oxide of Ti, V, Nb, Ta, Mo or W, the gap in r²SCAN is typically 0 to 15% below the measured edge of absorption, by our tests."], "values": {"net_doping_per_cm3": [1e+18, 1e+19, 1e+20, 1e+21], "seebeck_coefficient_microvolt_per_K": {"300 K": [616, 418, 224, 73], "600 K": [704, 506, 310, 132], "900 K": [757, 559, 362, 173]}, "seebeck_coefficient_with_scattering_by_density_of_states_microvolt_per_K": {"300 K": [570, 372, 183, 22], "600 K": [646, 448, 252, 65], "900 K": [696, 497, 300, 106]}, "seebeck_coefficient_by_axis_microvolt_per_K": {"a": {"300 K": [639, 441, 248, 102], "600 K": [742, 543, 347, 166], "900 K": [789, 590, 393, 200]}, "b": {"300 K": [608, 411, 217, 59], "600 K": [687, 489, 292, 110], "900 K": [736, 538, 340, 150]}, "c": {"300 K": [618, 420, 226, 80], "600 K": [714, 516, 321, 150], "900 K": [776, 578, 381, 195]}}, "conductivity_over_relaxation_time_1e18_per_ohm_m_s": {"300 K": [0.014, 0.14, 1.4, 12], "600 K": [0.011, 0.11, 1.1, 9.2], "900 K": [0.0082, 0.081, 0.8, 6.8]}, "conductivity_over_relaxation_time_by_axis_1e18_per_ohm_m_s": {"a": {"300 K": [0.0081, 0.081, 0.84, 9.5], "600 K": [0.0085, 0.085, 0.86, 8.5], "900 K": [0.0073, 0.073, 0.72, 6.8]}, "b": {"300 K": [0.028, 0.28, 2.7, 21], "600 K": [0.021, 0.21, 2.0, 15], "900 K": [0.014, 0.14, 1.4, 11]}, "c": {"300 K": [0.005, 0.05, 0.5, 4.2], "600 K": [0.0043, 0.043, 0.42, 3.6], "900 K": [0.0033, 0.033, 0.33, 2.9]}}, "fermi_level_below_the_valence_band_top_eV": {"300 K": [-0.12, -0.06, 0.0, 0.12], "600 K": [-0.3, -0.19, -0.06, 0.09], "900 K": [-0.52, -0.34, -0.16, 0.04]}, "conductivity_mass_in_electron_masses": {"300 K": [2.0, 2.0, 2.1, 2.4], "600 K": [2.5, 2.5, 2.6, 3.1], "900 K": [3.5, 3.5, 3.5, 4.1]}, "seebeck_mass_in_electron_masses": {"300 K": [2.6, 2.6, 2.5, 2.5], "600 K": [2.6, 2.6, 2.6, 2.6], "900 K": [2.6, 2.6, 2.6, 2.5]}, "highest_power_factor_over_relaxation_time_1e10_W_per_m_K2_s": {"300 K": 7.9, "600 K": 17, "900 K": 20}, "doping_at_that_power_factor_per_cm3": {"300 K": 3e+20, "600 K": 6e+20, "900 K": 9e+20}, "seebeck_coefficient_at_that_power_factor_microvolt_per_K": {"300 K": 148, "600 K": 167, "900 K": 182}, "gap_of_these_bands_eV": 5.0}, "structure": {"cell": {"a": 11.198, "b": 7.58, "c": 7.778}, "sites": [["La", "4a", 0, 0, 0], ["La", "8g", 0.2269, 0.2982, 0.25], ["Ta", "4b", 0, 0.5, 0], ["O", "4c", 0, 0.4375, 0.25], ["O", "8g", 0.1301, 0.0246, 0.25], ["O", "16h", 0.1242, 0.315, 0.533]], "relaxed_in": "r²SCAN", "starting_structure": "a calculated one from the Materials Project"}, "ground_state": {"method": "r²SCAN", "program": "dft", "energy_above_hull_meV_per_atom": 0, "magnetic_order": "none"}, "notes_on_the_results": {"notes": ["The bands are r²SCAN's, corrected by a fit to HSE06's own levels at 38 k-points. Near the edges the fit misses a point that is left out of it by about 3 meV, on average.", "The bands have a gap of 5.00 eV, against a gap of 3.95 eV in r²SCAN with spin–orbit coupling. HSE06 places f bands only roughly, so these results would be unreliable if the narrow f bands of La lay near a band edge, which this calculation doesn't tell.", "Within 0.3 eV of their top, the valence bands have maxima at the zone-boundary point k = (1, 0, 0) (one valley) and at a point near k = (0, 0.43, 0.44) (2 valleys, 0.19 eV lower). Here k is in the reciprocal axes of the conventional cell. Valleys with a barrier of under 15 meV between them count as one."]}, "run_times": {"this_property": ["r²SCAN+SOC single point with band energies, 8 runs (22 atoms, 36 k-points): from 44 s (bands at 3 k-points) to 6.9 min (bands at 73 k-points) on 16 vCPUs, summing to 26 min.", "Gaussian-process model of a hybrid's correction to the bands, 3 runs: 3 s each on 4 vCPUs, summing to 9 s.", "HSE06+SOC single point with band energies, 5 runs (22 atoms, 3×3×3 k-mesh, bands at 6 k-points, light settings): 6.5 to 11 min each on 32 vCPUs (AMD EPYC), summing to 40 min.", "BoltzTraP2, band interpolation and Boltzmann transport (22 atoms, 23 bands, 289 irreducible k-points): 7 s on 4 vCPUs (AMD EPYC).", "BoltzTraP2, band interpolation and search for valleys (22 atoms, 23 bands, 289 irreducible k-points): 3 s on 4 vCPUs (AMD EPYC).", "Together these used 28 vCPU-hours."]}}